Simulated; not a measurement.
{"formula": "Tl2CuVS4", "space_group": "Fddd", "property": "electric field gradients and quadrupole couplings", "method": {"name": "r²SCAN+rVV10", "program": "dft", "known_error": "In our tests on 74 crystals, 83 quadrupole couplings of various elements lay typically 10% from the measured ones, and within 25% four times in five, though small ones can be far off."}, "notes": ["The gradients are for atoms at rest. Vzz is the tensor's principal value of largest size. A coupling is the size of eQVzz/h, for the isotope's tabulated quadrupole moment Q (Stone, IAEA, INDC(NDS)-0833, 2021).", "Spin–orbit coupling is left out, which can move the gradients at and beside Tl. In our tests it moved some heavy elements' by next to nothing, and Bi's in Bi₂Se₃ by over half.", "We haven't compared a gradient at Tl with measurement, so the known error doesn't cover it.", "The remaining notes are on the crystal's structure and ground state.", "r²SCAN+rVV10 puts Cu's and Ag's filled d levels too high, so such a compound's gap is typically 0.6 to 1.1 eV too narrow, and can close."], "structure": {"origin_choice": 2, "cell": {"a": 5.366, "b": 13.046, "c": 21.864}, "sites": [["Tl", "16g", 0.125, 0.125, 0.4462], ["Cu", "8a", 0.125, 0.125, 0.125], ["V", "8b", 0.125, 0.125, 0.625], ["S", "32h", 0.1048, 0.2788, 0.9323]], "relaxed_in": "r²SCAN+rVV10", "starting_structure": "a guess, made by putting other elements into another crystal's structure, and relaxing or resizing it with learned potentials"}, "values": {"sites": {"Tl": {"Vzz_1e21_V_per_m2": 3.04, "asymmetry": 0.78}, "Cu": {"Vzz_1e21_V_per_m2": -1.49, "asymmetry": 0.74, "Vzz_axis": "along a", "isotope": "63Cu", "quadrupole_coupling_size_MHz": 7.94, "highest_NQR_line_MHz": 4.32}, "V": {"Vzz_1e21_V_per_m2": 0.61, "asymmetry": 0.74, "isotope": "51V", "quadrupole_coupling_size_MHz": 0.768, "highest_NQR_line_MHz": 0.155}, "S": {"Vzz_1e21_V_per_m2": 3.92, "asymmetry": 0.05, "isotope": "33S", "quadrupole_coupling_size_MHz": 6.58, "highest_NQR_line_MHz": 3.29}}}, "ground_state": {"method": "r²SCAN+rVV10", "program": "dft", "energy_above_hull_meV_per_atom": 0, "magnetic_order": "none"}, "notes_on_the_results": {"notes": ["By Löwdin's projections, Cu's d orbitals hold 9.68 electrons, and dxy + dx²−y² − (dxz + dyz)/2 − dz² is +0.04, with z along the axis of Vzz. These counts move charge from anions to cations, so they compare only between sites with like neighbours, and to about 0.03 electron. A positive imbalance makes Vzz more positive, but uneven p orbitals, which aren't counted, often outweigh it."]}, "run_times": {"this_property": ["r²SCAN+rVV10 single point with electric field gradients (16 atoms, 160 k-points): 19 s on 16 vCPUs (Intel Xeon).", "r²SCAN+rVV10 single point (16 atoms, 160 k-points): 23 s on 16 vCPUs (Intel Xeon).", "Together these used 11 vCPU-minutes."]}}